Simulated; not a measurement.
{"property": "capture of carriers at a defect's level", "host": "silicon", "formula": "Si", "space_group": "Fd-3m", "defect": "Sn on a site of Si next to an interstitial N", "symbol": "Sn_Si–N_i", "level": "(+1/0)", "series": ["Capture at the levels of Sn_Si–N_i in silicon", "Capture at the (+1/0) level of Sn_Si in silicon, alone and with a neighbouring defect", "Capture at the (+1/0) level of N_i in silicon, alone and with a neighbouring defect"], "method": "Every value is calculated by DFT, and not measured, in our plane-wave PAW DFT code. Each is under its method's name: the screened hybrid HSE06; DD-r²SCAN, which is r²SCAN with a share of 1/ε∞ = 0.089 of unscreened exact exchange; the middle-range hybrid HISS; or plain r²SCAN, whose gap is too narrow. The cell has 216 sites, on r²SCAN's lattice, with a shifted 2×2×2 k-mesh and smooth cutoffs centred on 480 eV (HSE06 and HISS) and 510 eV (DD-r²SCAN and r²SCAN). Each charge's start came from a search of many sites, shapes and spins in r²SCAN and HSE06, on an earlier build. HSE06 relaxed those starts. To find two states that a downhill path joins, one charge's structure is then given the other charge and relaxed. Each method relaxed both states at those spins, and followed each along the line through the minima, with closed shells kept unpolarised. Lower electronic states were searched for at both minima's structures, and not at the other points. The points take a looser SCF tolerance than the default, which moved a test's energy by under 0.2 meV. Where the carrier leaves its orbital on the defect, the difference of the two curves is extended as a straight line. Levels have Kumagai and Oba's correction (Phys. Rev. B 89, 195205), and count from that method's own band edges. Cross-sections follow Alkauskas, Yan and Van de Walle (Phys. Rev. B 90, 075202), on each method's anharmonic curves. All take HSE06's electron–phonon coupling with the bands within 26 meV of the edge, uncorrected for the cell's charge, and a point charge's Sommerfeld factor at HSE06's harmonic mean mass. That analysis is by our own code. There is no spin–orbit coupling, dispersion term, vibrational entropy or narrowing of the gap by vibrations.", "lab_check": {"result": "This kind missed most of the marks that were set before it was compared with measurements. Only its levels passed. The figures are HSE06's, mostly for Si, Ge and GaN, and no gate oxide or silicon nitride was checked.", "levels": "Passed in HSE06 and DD-r²SCAN, and missed in the other two. 55 of 57 were found, and missed by 0.13 eV on average (10% of the gap), and by up to 0.67. DD-r²SCAN's missed by 0.13, HISS's by 0.18 and r²SCAN's by 0.28. Differences within a host missed by 0.14 eV, which is 90% of their mean size, though those over 0.2 eV had the right sign in 93% of pairs. The only three in oxides (Ga₂O₃ and ZnO) were all about 0.4 eV too shallow (34 to 71% of their depth). HSE06's gaps of GaN and AlN are 8% too narrow, and the other hybrids' 5 to 16% too wide. Oxides' gaps may be further off.", "relaxation_energies": "Missed. 20 were too large by 0.17 eV on average (53% of the measured mean), as an offset and not a factor, and the other hybrids' were larger still. In GaN about 0.07 eV of that comes from how the measured ones are defined. Changes within a host were good to 28%, and those over 0.1 eV had the right sign in 96% of pairs. Ten phonon energies were 37% too low, largely as they leave out the ions beyond the cell.", "light": "Missed. All 16 energies were too low, by 0.45 eV on average (17%; DD-r²SCAN's missed by 12% and HISS's by 11%) and by up to 1.3 in ZnO, though changes over 0.2 eV within a host all had the right sign. Ten widths in GaN were within 11% on average, but their order was unreliable.", "cross_sections": "Missed badly. 30 of 44 got a value. The 16 that release under three times their relaxation energy were off by a median factor of 10, and by up to 10⁵. The other 14 were off by a median factor of about 6,000, and by up to 10¹⁰ or more, nearly all too low, as were all 7 at attractive centres.", "barriers": "Missed. The cross-sections' own had a value for only 11, which missed by 0.02 eV on average, or as much as their size. Of the 16 classical barriers on the curves, 8 were under 0.1 eV, and the rest were 0.12 to 2.3 eV. So a high barrier or a small cross-section here doesn't show that the real capture is slow."}, "known_error": "A random sample, of 69 levels of 25 defects, was repeated in HSE06 in a cell about twice as large, at one k-point. In gaps over 2 eV the levels moved by 0.3% of the gap on average, the relaxation energies by 1.5% of their mean and the barriers by 5% of theirs. In narrower gaps those were 1.3%, 7% and 27%, the last mostly in a few cases. Cross-sections typically moved under twofold, but at worst by over 10⁵ (in Ge). By the later, fuller set of those repeats, about one in nine distances between the minima, and one in seven Huang–Rhys factors, moved by 10% or more. Searching 26 crossings in all coordinates changed their barriers by about 20% of their mean, and lowered 5 by over 0.1 eV. In a small cell, VASP's HSE06 repeated 172 sums of the two relaxation energies to 0.3% of their mean in the wider gaps, and to 0.5% in the narrower. In one more it ended in another electronic state, and was 55% higher. A barrier that rests on an extended curve is rough. Searching 61 defects again, with three times the random moves, found a lower state at 7 of their 183 stable charges (4%).", "definitions": "Q is the mass-weighted distance along the straight line from the higher charge's minimum (x = 0) to the lower's (x = 1). A charge's relaxation energy is its energy at the other's structure above its own minimum. Its phonon energy is from the cell's curvature along Q about that minimum, and its Huang–Rhys factor counts the phonons in its relaxation. A barrier on the curves is the least classical energy at which the two states meet, with the carrier at its band's edge. Tunnelling or a crossing off the line can make a real activation energy far lower, and a repulsive centre's field adds to it. Marcus's is (released − λ)²/4λ, for the mean relaxation energy λ, where the two are within twofold. A capture is inverted if it releases more than the final charge's relaxation energy. Light's energies are vertical ones, between the level and that band's edge. They're given where they lie in the gap and both charges keep the carrier on the defect, and don't show that it glows. A width is at half height, for a Gaussian. It takes one vibration along the line for all those in the cell, and so is narrower than they would give wherever soft and stiff ones both take part. A cross-section is for direct capture by many phonons alone, into one final structure, and is the coefficient over √(3kT/m), with the density-of-states mass. It leaves out capture through excited or hydrogen-like states, other vibrations, Auger capture and light, so a real one can be far larger. The carrier is taken to be in its band, though many oxides trap holes by themselves. A host's atom between the sites, with an empty site beside it, has sometimes just swung aside by about 1 Å, with its bonds whole. A small v is a vacancy.", "band_gap_eV": {"HSE06": 1.14, "DD-r²SCAN": 1.15, "HISS": 1.42, "r²SCAN": 0.77}, "level_above_valence_band_eV": {"HSE06": 0.62, "DD-r²SCAN": 0.56, "HISS": 0.79, "r²SCAN": 0.36}, "distance_between_the_minima_u½Å": {"HSE06": 1.55, "DD-r²SCAN": 1.52, "HISS": 1.58, "r²SCAN": 1.41}, "longest_move_of_an_atom_Å": {"HSE06": 0.08, "DD-r²SCAN": 0.07, "HISS": 0.08, "r²SCAN": 0.07}, "states": [{"charge": 1, "net_spin_μB": 0, "structure_in_HSE06": "One N lies between the sites, with 3 Si at 1.70 to 1.76 Å. One Sn lies 0.34 Å from a 4-fold site of Si, with 5 Si at 2.55 to 3.22 Å. Those two atoms are 3.82 Å apart.", "relaxation_energy_eV": {"HSE06": 0.11, "DD-r²SCAN": 0.11, "HISS": 0.13, "r²SCAN": 0.09}, "phonon_energy_meV": {"HSE06": 20, "DD-r²SCAN": 20, "HISS": 21, "r²SCAN": 20}, "Huang_Rhys_factor": {"HSE06": 5.7, "DD-r²SCAN": 5.4, "HISS": 6.1, "r²SCAN": 4.7}}, {"charge": 0, "net_spin_μB": 1, "structure_in_HSE06": "One N lies between the sites, with 3 Si at 1.73 to 1.75 Å. One Sn lies 0.34 Å from a 4-fold site of Si, with 5 Si at 2.55 to 3.23 Å. Those two atoms are 3.73 Å apart.", "relaxation_energy_eV": {"HSE06": 0.11, "DD-r²SCAN": 0.11, "HISS": 0.13, "r²SCAN": 0.09}, "phonon_energy_meV": {"HSE06": 20, "DD-r²SCAN": 20, "HISS": 21, "r²SCAN": 20}, "Huang_Rhys_factor": {"HSE06": 5.6, "DD-r²SCAN": 5.4, "HISS": 6.1, "r²SCAN": 4.6}}], "electron_capture": {"reaction": "Sn_Si–N_i(+1) + e⁻ → Sn_Si–N_i(0)", "centre": "attractive", "energy_released_eV": {"HSE06": 0.52, "DD-r²SCAN": 0.59, "HISS": 0.63, "r²SCAN": 0.41}, "barrier_rests_on_an_extended_curve_in": "HSE06, DD-r²SCAN, HISS and r²SCAN", "barrier_on_the_curves_eV": {"HSE06": 0.47, "DD-r²SCAN": 0.65, "HISS": 0.6, "r²SCAN": 0.37}, "Marcus's_barrier_eV": {"HSE06": 0.36, "DD-r²SCAN": 0.54, "HISS": 0.5, "r²SCAN": 0.28}, "emitted_light_eV": {"HSE06": 0.4, "DD-r²SCAN": 0.48, "HISS": 0.51, "r²SCAN": 0.32}, "its_width_at_0_K_eV": {"HSE06": 0.11, "DD-r²SCAN": 0.11, "HISS": 0.12, "r²SCAN": 0.1}, "absorbed_light_that_frees_the_carrier_eV": {"HSE06": 0.63, "DD-r²SCAN": 0.7, "HISS": 0.76, "r²SCAN": 0.5}, "doubts_on_the_cross_section": "In HSE06 the capture releases over three times its relaxation energy, where one vibration gives far too little, and other routes usually take over. An attractive centre often captures much faster through its hydrogen-like states.", "direct_multiphonon_cross_section_at_300_K_cm²": {"HSE06": 1.6e-18, "DD-r²SCAN": 2e-20, "HISS": 5.1e-20, "r²SCAN": 2e-17}, "its_range_among_the_hybrids_in_decades": 1.9, "in_HSE06": {"coupling_eV_per_u½Å": 0.023, "coupling_taken_at": "Sn_Si–N_i(0)", "Sommerfeld_factor_at_300_K": 7.4, "coefficient_at_300_K_cm³_per_s": 3.3e-11, "cross_section_cm²": {"150 K": 2.6e-20, "450 K": 2.1e-17}, "its_activation_energy_near_300_K_eV": 0.17}}, "hole_capture": {"reaction": "Sn_Si–N_i(0) + h⁺ → Sn_Si–N_i(+1)", "centre": "neutral", "energy_released_eV": {"HSE06": 0.62, "DD-r²SCAN": 0.56, "HISS": 0.79, "r²SCAN": 0.36}, "barrier_on_the_curves_eV": {"HSE06": 0.78, "DD-r²SCAN": 0.64, "HISS": 1.36, "r²SCAN": 0.23}, "Marcus's_barrier_eV": {"HSE06": 0.57, "DD-r²SCAN": 0.47, "HISS": 0.85, "r²SCAN": 0.2}, "emitted_light_eV": {"HSE06": 0.51, "DD-r²SCAN": 0.45, "HISS": 0.66, "r²SCAN": 0.27}, "its_width_at_0_K_eV": {"HSE06": 0.11, "DD-r²SCAN": 0.11, "HISS": 0.12, "r²SCAN": 0.1}, "absorbed_light_that_frees_the_carrier_eV": {"HSE06": 0.74, "DD-r²SCAN": 0.66, "HISS": 0.92, "r²SCAN": 0.45}, "doubts_on_the_cross_section": "In HSE06 the capture releases over three times its relaxation energy, where one vibration gives far too little, and other routes usually take over.", "direct_multiphonon_cross_section_at_300_K_cm²": {"HSE06": 1.8e-22, "DD-r²SCAN": 2.7e-21, "HISS": "under 1e-24", "r²SCAN": 1.4e-17}, "in_HSE06": {"coupling_eV_per_u½Å": 0.009, "coupling_taken_at": "Sn_Si–N_i(+1)", "Sommerfeld_factor_at_300_K": 1.0, "coefficient_at_300_K_cm³_per_s": 2.8e-15, "cross_section_cm²": {"150 K": "under 1e-24", "450 K": 7.1e-21}, "its_activation_energy_near_300_K_eV": 0.24}}, "agreement_between_methods": {"the_level_lies": {"in the gap's upper half": "HSE06 and HISS", "in the gap's lower half": "DD-r²SCAN and r²SCAN"}, "the_lower_barrier_on_the_curves_is": {"the electron's": "HSE06 and HISS", "neither, within 0.05 eV or both too high": "DD-r²SCAN", "the hole's": "r²SCAN"}, "the_electron's_capture_is": {"inverted": "HSE06, DD-r²SCAN, HISS and r²SCAN"}, "the_hole's_capture_is": {"inverted": "HSE06, DD-r²SCAN, HISS and r²SCAN"}, "range_of_λ_among_the_hybrids_as_percent_of_its_mean": 17}, "atoms_in_HSE06": {"orbital_that_takes_the_carrier": "By Löwdin's projections at x = 0.5 and one k-point, which can make like atoms differ, it has 39% on Si1 (mostly p) and 10% on Si6 (mostly p), and 8% on the half of the atoms that is furthest from the defect.", "bonds_and_near_distances_that_change_most_Å_from_+1_to_0": ["Si2–Sn1 2.720 → 2.625", "Si1–Si2 2.585 → 2.651", "Si10–Si7 2.356 → 2.329", "Si11–Si8 2.356 → 2.329", "Si1–N1 1.703 → 1.728", "Si9–Si6 2.388 → 2.369"], "columns": "atom | place at x = 0, in Å from the defect's middle | move to x = 1, in Å | moments at x = 0 and 1, in μB", "nearest_atoms": ["Sn1 | -1.29 1.29 0.56 | 0.00 0.00 -0.07 | 0.00 0.06", "N1 | 1.29 -1.29 -0.56 | -0.05 0.05 0.03 | 0.00 0.02", "Si1 | 0.96 -0.96 1.07 | -0.02 0.02 0.06 | 0.00 0.32", "Si2 | 0.15 -0.15 -1.24 | -0.04 0.04 0.01 | 0.00 0.05", "Si3 | 2.48 -2.48 -1.09 | -0.05 0.05 0.03 | 0.00 0.01", "Si4 | -0.03 2.98 2.00 | -0.01 -0.03 -0.02 | 0.00 0.00", "Si5 | -2.98 0.03 2.00 | 0.03 0.01 -0.02 | 0.00 0.00", "Si6 | -2.85 2.85 -0.91 | -0.03 0.03 0.02 | 0.00 0.07", "Si7 | -0.32 -2.60 2.07 | 0.05 -0.04 0.02 | 0.00 0.04", "Si8 | 2.60 0.32 2.07 | 0.04 -0.05 0.02 | 0.00 0.04", "Si9 | -4.20 4.20 0.52 | -0.03 0.03 -0.01 | 0.00 0.01", "Si10 | 1.19 -3.93 3.31 | 0.00 -0.04 0.03 | 0.00 0.03", "Si11 | 3.93 -1.19 3.31 | 0.04 0.00 0.03 | 0.00 0.03"]}, "curves_in_HSE06": {"columns": "x | Q in u½Å | the cell's energy in eV above its own minimum, of Sn_Si–N_i(+1) | of Sn_Si–N_i(0). Brackets mark a point that the curve leaves out, as one charge's electrons are changing their state there or before it, and a dash one that wasn't obtained.", "points": ["-4.73 | -7.32 | 2.600 | –", "-3.48 | -5.39 | 1.402 | –", "-2.29 | -3.54 | 0.602 | (1.123)", "-1.11 | -1.72 | 0.141 | 0.487", "0.00 | 0.00 | 0.000 | 0.113", "0.25 | 0.39 | 0.007 | 0.064", "0.50 | 0.77 | 0.029 | 0.029", "0.75 | 1.16 | 0.064 | 0.007", "1.00 | 1.55 | 0.114 | 0.000", "2.10 | 3.26 | 0.503 | 0.145", "3.23 | 5.00 | 1.190 | 0.612", "4.33 | 6.71 | 2.164 | 1.417", "5.44 | 8.42 | 3.485 | 2.625"]}, "host_crystal": {"primitive_cell_Å": ["0.0000 2.7221 -2.7221", "-2.7221 -2.7221 0.0000", "0.0000 2.7221 2.7221"], "supercell_matrix": [[-3, -6, -3], [-3, 0, 3], [-3, 0, -3]], "nearest_image_Å": 16.3, "means_over_directions_in_HSE06": {"optical_permittivity": 11.22, "static_permittivity": 11.2}, "masses_of_one_band_and_valley_in_HSE06": {"electron": {"density_of_states": 0.32, "harmonic_mean": 0.26}, "hole": {"density_of_states": 0.57, "harmonic_mean": 0.22}}}, "run_times": ["HSE06 relaxation and search for lower electronic states in our DFT code, 3 runs (217 atoms): 39 to 59 s each on one H100.", "HSE06 in our DFT code: both charges' relaxations, the points of both curves, and the searches for lower electronic states (217 atoms): 490 s on one H100.", "HSE06 relaxation of the perfect supercell, and band edges in the primitive cell, in our DFT code (216 atoms): 28 s on one H200.", "HSE06 electron–phonon couplings with the band edges in our DFT code (217 atoms): 561 s on one H100.", "DD-r²SCAN in our DFT code: both charges' relaxations, the points of both curves, and the searches for lower electronic states (217 atoms): 700 s on one H100.", "DD-r²SCAN relaxation of the perfect supercell, and band edges in the primitive cell, in our DFT code (216 atoms): 21 s on one H200.", "HISS in our DFT code: both charges' relaxations, the points of both curves, and the searches for lower electronic states (217 atoms): 523 s on one H100.", "HISS relaxation of the perfect supercell, and band edges in the primitive cell, in our DFT code (216 atoms): 29 s on one H200.", "r²SCAN in our DFT code: both charges' relaxations, the points of both curves, and the searches for lower electronic states (217 atoms): 4,080 s on 32 vCPUs (AMD EPYC 9755).", "r²SCAN relaxation of the perfect supercell, and band edges in the primitive cell, in our DFT code (216 atoms): 48 s on 32 vCPUs (AMD EPYC)."]}